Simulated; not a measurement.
{"formula": "CuGaAlO4", "space_group": "P4_122", "property": "relaxed structure and formation energy", "method": {"name": "r²SCAN", "program": "dft", "known_error": "On oxides and halides in our tests, it missed measured formation enthalpies by 0.07 eV per atom and volumes by 1% on average. Its competing phases and elements may have used any of our builds. Put on one zero, their energies agreed within 0.13 meV per atom in nine of ten, but about one magnetic run in fifty ended in another state."}, "notes": ["A learned potential took the relaxation's first steps, and DFT finished it. No distortion of lower symmetry was looked for, except any that an order of spins or orbitals brings, so the crystal may be unstable against one.", "The hull is built from a list of measured and predicted phases of these elements, in the same method. Most of those were relaxed by a learned potential and then loosely by DFT, which in a few left the potential's cell as it was.", "In our tests the cohesive energies of 22 transition metals missed by 0.4 eV per atom on average, and a compound carries its elements' errors in proportion.", "A label such as O1 counts that element's sites, in the structure's order.", "The formation energy is relative to fcc Cu, α-Ga, fcc Al and O₂ molecules.", "Our list of phases has no other structure of this formula, so none was compared.", "Its gap is called direct or indirect in the zone of the magnetic cell, which is twice as large as the crystal's primitive cell and folds its bands.", "r²SCAN can choose the wrong magnetic order, or give one to a crystal that really has none."], "caution": "Some of these results are doubtful; see the notes after them.", "values": {"formation_energy_eV_per_atom": -2.117, "energy_above_hull_meV_per_atom": 30, "cohesive_energy_eV_per_atom": 5.22, "band_gap_eV": 1.08, "gap_is_direct": false, "least_direct_gap_eV": 1.09, "density_g_per_cm3": 5.45, "volume_Å3_per_atom": 9.75, "magnetic_order": "antiferromagnetic", "kind_of_order_is_decided_in_this_method": true, "net_moment_μB_per_formula_unit": 0.0, "dimensions_of_bonding": 3, "is_polar": false, "nearest_neighbours_Å": {"Ga–O": 1.84, "Al–O": 1.85, "Cu–O": 1.96}, "neighbours": {"Cu": "6 O (2 at 1.96, 2 at 2.03 and 2 at 2.25 Å) [CuO₆ octahedron, uneven bonds, angles 82 to 101°]", "Ga": "4 O (2 at 1.84 and 2 at 1.90 Å) [GaO₄ tetrahedron]", "Al": "6 O (2 at 1.85, 2 at 1.90 and 2 at 2.00 Å) [AlO₆ octahedron, angles 82 to 94°]", "O1": "1 Ga at 1.84 Å, 1 Al at 1.85 Å and 2 Cu at 1.96 and 2.25 Å", "O2": "2 Al at 1.90 and 2.00 Å, 1 Ga at 1.90 Å and 1 Cu at 2.03 Å"}, "shortest_distances_of_other_pairs_Å": {"Cu–Al": 2.84, "Cu–Cu": 2.88, "Al–Al": 2.94, "Ga–Al": 3.32, "Cu–Ga": 3.35, "Ga–Ga": 3.49}, "lowest_mixture_of_other_formulas": [{"formula": "Al2O3", "space_group": "R-3c", "share_of_atoms": 0.357, "formation_energy_eV_per_atom": -3.308, "structure_is_from": "the Materials Project"}, {"formula": "Ga2O3", "space_group": "C2/m", "share_of_atoms": 0.357, "formation_energy_eV_per_atom": -2.087, "structure_is_from": "the Materials Project"}, {"formula": "CuO", "space_group": "C2/c", "share_of_atoms": 0.286, "formation_energy_eV_per_atom": -0.771, "structure_is_from": "the Materials Project"}], "energy_above_that_mixture_meV_per_atom": 30}, "measured": ["Measured on CuAlGaO4 (phase not stated): band gap 1.87 eV."], "structure": {"cell": {"a": 5.679, "c": 8.469}, "sites": [["Cu", "4a", 0, 0.2426, 0], ["Ga", "4c", 0.256, 0.256, 0.375], ["Al", "4b", 0.5, 0.2455, 0], ["O", "8d", 0.0217, 0.2653, 0.7357], ["O", "8d", 0.2646, 0.4823, 0.985]], "relaxed_in": "r²SCAN", "before_relaxation": {"source": "a calculated one from the Open Quantum Materials Database", "space_group": "P4_122", "cell": {"a": 5.713, "c": 8.378}, "sites": [["Cu", "4a", 0, 0.2417, 0], ["Ga", "4c", 0.2561, 0.2561, 0.375], ["Al", "4b", 0.5, 0.2453, 0], ["O", "8d", 0.0218, 0.2662, 0.7368], ["O", "8d", 0.2657, 0.4817, 0.9851]]}}, "notes_on_the_results": {"notes": ["Through its 6 O, Cu shares edges with 2 Cu and 4 Al, and corners with 6 Ga. Through its 4 O, Ga shares corners with 6 Cu and 6 Al. Through its 6 O, Al shares edges with 4 Cu and 2 Al, and corners with 6 Ga.", "Without a U, the gap in r²SCAN of a compound with moments on an open d shell can be several times too narrow."]}, "run_times": {"relaxation_and_ground_state": ["The learned potential PET-MAD, first guess at the structure, which DFT may not use (28 atoms): 16 s on 4 vCPUs (AMD EPYC).", "r²SCAN single point, 3 runs (28 atoms): from 15 s (64 k-points, light settings) to 25 s (64 k-points, spin-polarised, light settings) on 4 vCPUs (AMD EPYC), summing to 64 s.", "r²SCAN single point, 11 runs (spin-polarised): from 11 s (56 atoms, 32 k-points, light settings) to 33 s (56 atoms, 96 k-points) on 16 vCPUs (AMD EPYC), summing to 3.5 min.", "r²SCAN relaxation, 2 runs (spin-polarised): 23 s (28 atoms, 64 k-points, 6 steps) and 67 s (56 atoms, 96 k-points, 5 steps) on 16 vCPUs (AMD EPYC).", "r²SCAN single point with band energies, 2 runs (56 atoms, 96 k-points, spin-polarised): 1.9 min (bands at 52 k-points) and 2.5 min (bands at 67 k-points) on 16 vCPUs (AMD EPYC).", "Together these used 2.6 vCPU-hours."]}}